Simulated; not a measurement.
{"formula": "Ba2Au3Al4Ge", "space_group": "P-4m2", "property": "Mössbauer parameters", "of": {"nucleus": "197Au"}, "method": {"name": "r²SCAN", "program": "dft", "known_error": "Those of linear gold(I) were 11 to 38% too small, and those of square-planar gold(III) up to 1.9 mm/s off, most of all where the measured one is near zero."}, "notes": ["Spin–orbit coupling is left out, which can move the gradients at and beside Au. In our tests it moved some heavy elements' by next to nothing, and Bi's in Bi₂Se₃ by over half.", "The line was fitted to shifts from −1.47 to +2.45 mm/s, so one outside that range may be further off."], "caution": "Some of these results are doubtful; see the notes after them.", "values": {"sites": {"Au1": {"isomer_shift_mm_per_s": null, "quadrupole_splitting_mm_per_s": -0.82, "Vzz_1e21_V_per_m2": -7.73, "asymmetry": 0, "Vzz_axis": "along c"}, "Au2": {"isomer_shift_mm_per_s": null, "quadrupole_splitting_mm_per_s": -0.22, "Vzz_1e21_V_per_m2": -2.09, "asymmetry": 0.3, "Vzz_axis": "along c (towards a neighbouring Al)"}}}, "structure": {"cell": {"a": 4.606, "c": 10.66}, "sites": [["Ba", "2g", 0, 0.5, 0.2469], ["Au", "1a", 0, 0, 0], ["Au", "2g", 0, 0.5, 0.6233], ["Al", "1c", 0.5, 0.5, 0.5], ["Al", "1d", 0, 0, 0.5], ["Al", "2g", 0, 0.5, 0.8717], ["Ge", "1b", 0.5, 0.5, 0]], "relaxed_in": "r²SCAN", "starting_structure": "a calculated one from the Alexandria database"}, "ground_state": {"method": "r²SCAN", "program": "dft", "energy_above_hull_meV_per_atom": 54, "magnetic_order": "none"}, "notes_on_the_results": {"notes": ["The parameters are for atoms at rest. Velocities are for the γ ray of 77.3 keV. The splitting has the sign of eQVzz, for the ground level's tabulated quadrupole moment Q of +547 mb (Stone, IAEA, INDC(NDS)-0833, 2021). A site's number counts its element's sites in the structure's order.", "At Au1 the isomer shift comes out as +4.98 mm/s.", "At Au1, a coarser mesh of k-points changes the quadrupole splitting by 0.06 mm/s.", "At Au2 the isomer shift comes out as +5.19 mm/s.", "At Au2, a coarser mesh of k-points changes the quadrupole splitting by 0.02 mm/s.", "By Löwdin's projections in the DFT code, Au1's d orbitals hold 9.61 electrons, and dxy + dx²−y² − (dxz + dyz)/2 − dz² is 0.00, with z along the axis of Vzz; Au2's d orbitals hold 9.56 electrons, and dxy + dx²−y² − (dxz + dyz)/2 − dz² is −0.01, with z along the axis of Vzz. These counts move charge from anions to cations, so they compare only between sites with like neighbours, and to about 0.03 electron. A positive imbalance makes Vzz more positive, but uneven p orbitals, which aren't counted, often outweigh it.", "The isomer shift is against a source in Pt, from the density at the nucleus by a straight line that is fitted to the measured shifts of 12 sites. It misses those by nearly a fifth of their range, so the shift isn't given as a value."]}, "run_times": {"this_property": ["r²SCAN single point with electric field gradients (10 atoms, 1,690 k-points): 2.1 min on 4 vCPUs (Intel Xeon).", "r²SCAN single point with electric field gradients on a coarser k-mesh as a check (10 atoms, 784 k-points): 88 s on 4 vCPUs (Intel Xeon).", "r²SCAN single point (10 atoms, 384 k-points): 25 s on 4 vCPUs (AMD EPYC).", "Together these used 16 vCPU-minutes."]}}